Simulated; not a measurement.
{"formula": "Ca8AsP3Br4", "space_group": "R-3m", "property": "orbital make-up of the electronic states", "method": {"name": "r²SCAN+rVV10, with Löwdin's projections of the states", "program": "our DFT code", "known_error": "In our tests on 61 crystals, our DFT code and VASP agreed within 0.05 eV on a centre and 1 point on a share nine times in ten, but another choice of orbitals often changes a share by 10 to 60% of itself, and typically moves a centre by 0.1 eV, or by 0.3 for an early metal's d and 0.7 for a metal's p."}, "notes": ["Our DFT code projects the states on free atoms' orbitals, made orthogonal by Löwdin's method, and our own script averages over energy, so counts and shares are approximate.", "A shell's centre is the mean energy of the middle 80% of its filled states, over all its element's atoms, and its marks are the means around their 10% and 90% points. Its count includes its share of the bonds, so a formally empty shell has one too.", "Energies are from the valence-band top, and states are counted down to −17 eV. A shell may have gaps between its marks, so its centre is a mean and needn't be a level. Weight in a distant band can pull a mark far out, and the centre too.", "The shares of the highest filled and the lowest empty state are means over any states that are degenerate with them. Those within 0.3 eV can differ, since a flatter band nearby can outweigh that state.", "The rest of the states lies in shells that aren't named, such as most elements' outer s, or in no orbital, as between the atoms. Most metals' empty p shells aren't projected on, so their neighbours' counts and shares take in part of that weight.", "The empty d shell of Ca is projected on for the shares, and not for the counts.", "The d shell of Ca is wide enough to take in part of the neighbours' states, so its weight in the filled states can be too high.", "These states are calculated without spin–orbit coupling, which would split Br 4p.", "The remaining notes are on the crystal's structure and ground state.", "The gap in r²SCAN+rVV10 is typically 20 to 30% too narrow, by our tests."], "values": {"filled_shells": {"As 4s": {"electrons_per_atom": 1.8, "centre_eV": -9.02, "lower_mark_eV": -9.1, "upper_mark_eV": -8.4}, "As 4p": {"electrons_per_atom": 5.0, "centre_eV": -0.78, "lower_mark_eV": -1.7, "upper_mark_eV": -0.2}, "P 3p": {"electrons_per_atom": 5.0, "centre_eV": -0.9, "lower_mark_eV": -1.7, "upper_mark_eV": -0.3}, "Br 4p": {"electrons_per_atom": 5.7, "centre_eV": -4.55, "lower_mark_eV": -5.1, "upper_mark_eV": -4.0}}, "shares_within_0.3_eV_of_the_valence_band_top_percent": {"P 3p": 41, "As 4p": 29, "Ca 3d": 27, "Br 4p": 1, "the rest": 1}, "shares_within_0.3_eV_of_the_conduction_band_bottom_percent": {"Ca 3d": 91, "P 3p": 1, "Br 4p": 1, "the rest": 8}, "shares_of_the_highest_filled_state_percent": {"P 3p": 41, "As 4p": 29, "Ca 3d": 26, "Br 4p": 3, "the rest": 1}, "shares_of_the_lowest_empty_state_percent": {"Ca 3d": 92, "the rest": 8}}, "structure": {"cell": {"a": 8.455, "c": 20.892}, "sites": [["Ca", "6c", 0, 0, 0.2648], ["Ca", "18h", 0.1648, 0.8352, 0.5977], ["As", "3a", 0, 0, 0], ["P", "9e", 0.5, 0, 0], ["Br", "3b", 0, 0, 0.5], ["Br", "9d", 0.5, 0, 0.5]], "relaxed_in": "r²SCAN+rVV10", "starting_structure": "a calculated one from the Alexandria database"}, "ground_state": {"method": "r²SCAN+rVV10", "program": "our DFT code", "energy_above_hull_meV_per_atom": 4, "magnetic_order": "none"}, "run_times": {"this_property": ["Our DFT code, r²SCAN+rVV10 single point with density of states, 2 runs (16 atoms, 4×4×4 k-mesh, 8×8×8 k-mesh for the density of states): 33 to 37 s each on 16 vCPUs (Intel Xeon).", "Of these, the runs added for the analysis of the shells (methods run: r²SCAN+rVV10) used 8.8 vCPU-minutes.", "Of these, the runs added for the analysis of the band edges (methods run: r²SCAN+rVV10) used 9.9 vCPU-minutes.", "A calculation may also rest on runs that weren't added for it."]}}